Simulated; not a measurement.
{"material": "amorphous Hf₁O₁.₂₂N₀.₅₂ on 4H-SiC", "family": "amorphous insulators on GaN and silicon carbide", "design": {"channel": "4H-SiC", "host": "Hf", "guest": "Hf", "share": 0.2, "nitrogen": 0.3}, "what": "one periodic stack of partly crystallised Hf₁O₁.₂₂N₀.₅₂ and 4H-SiC(0001), with two interfaces", "formula": "Hf36C120H24N22O51Si120", "method": "Quenched from the melt with the learned potential PET-MAD, and partly relaxed in r²SCAN with the channel's inner planes held. The barriers use this stack's line-up, HSE06 edges for the channel, and dielectric-dependent PBE0 edges for the vibrating glass. The channel is two mirrored halves, whose backs are capped with hydrogen and face each other across a gap.", "check_against_measurements": {"summary": "Barriers for holes were compared with 18 photoemission values from three groups, mostly of simple oxides on GaN. A change of insulator within one group's values was 0.63 eV off, against 1.03 eV for predicting no change, but among the metal oxides alone it was hardly better than predicting no change. Barriers for electrons failed the same check (1.6 eV off, no better than no change), and oxynitrides, the interface's own dipole and the other properties are unchecked.", "properties": {"barrier for holes": {"bar": "missed, with an error in a change of 0.63 eV, where 0.5 was allowed and predicting no change gives 1.03", "least_change_taken_as_resolved": "0.65 eV"}}, "failed": {"barrier for electrons": "an error in a change of 1.63 eV, against a bar of 0.50 and 1.60 for predicting no change"}}, "known_limit": "Against 12 measured cases on GaN and SiC, ten of this method's conduction edges were within about 0.8 eV, as often high as low. MgO's was about 3 eV too low, and that of an oxide of Al and Ti 1.5 eV too high. So a change in the barrier for electrons between insulators was no better than predicting none.", "caveats": ["By our own rule, a cell is partly crystallised if its cations' strongest Bragg peak is over half a perfect crystal's. Glassy ones have 0.15 to 0.4 of it, and some lie between.", "The hybrid's gaps of these glasses can miss those of real films by about 2 eV either way. Silica's is 9.9 eV against a measured 8.9 (Afanas'ev and Stesmans, 2000), and MgO's barriers on GaN are 2.3 eV for holes and 0.1 for electrons, against a measured 1.2 and 2.8 (Supardan and colleagues, 2019)."], "against_photoemission": "This very pair wasn't compared. In the check's HfO₂ on 4H-SiC, the insulator's conduction edge over the channel's valence edge is 0.23 eV above one group's measured value, and the barrier for holes is 0.57 eV above one group's measured value. Nitrogen moves the valence edge, and this design may miss by another amount.", "quench_ps": 13.8, "partly_crystallised": true, "strongest_bragg_peak_of_the_cations": 0.547, "barriers_ev": {"electrons": -0.01, "holes": 1.183}, "r2scan_gap_at_one_k_point_ev": 2.498, "largest_force_left_ev_angstrom": 0.333, "structure_from_learned_potential": {"lattice_angstrom": [[9.228, 5.328, 0.0], [-9.228, 5.328, 0.0], [0.0, 0.0, 43.762]], "sites_fractional": [["Si", 0.0005, 0.4957, 0.6258], ["Si", 0.1603, 0.8285, 0.6242], ["Si", 0.9991, 0.9965, 0.6266], ["Si", 0.166, 0.3283, 0.6287], ["Si", 0.3311, 0.6648, 0.6269], ["Si", 0.3334, 0.1631, 0.6266], ["Si", 0.4983, 0.4947, 0.6265], ["Si", 0.6652, 0.8294, 0.6253], ["Si", 0.4976, 0.9962, 0.6251], ["Si", 0.6675, 0.3331, 0.6254], ["Si", 0.8315, 0.663, 0.628], ["Si", 0.8285, 0.1617, 0.6278], ["C", 0.1654, 0.6632, 0.6116], ["C", 0.3307, 0.9959, 0.6118], ["C", 0.1666, 0.163, 0.6127], ["C", 0.3332, 0.4987, 0.613], ["C", 0.4985, 0.8299, 0.6119], ["C", 0.4995, 0.3307, 0.6117], ["C", 0.6651, 0.6625, 0.6125], ["C", 0.8318, 0.9977, 0.6125], ["C", 0.6644, 0.1645, 0.6122], ["C", 0.8344, 0.4989, 0.6123], ["C", 0.995, 0.8288, 0.6114], ["C", 0.9972, 0.3276, 0.6129], ["Si", 0.1665, 0.6657, 0.5685], ["Si", 0.3329, 0.9996, 0.5685], ["Si", 0.1666, 0.1662, 0.5693], ["Si", 0.3334, 0.4999, 0.5694], ["Si", 0.4996, 0.8324, 0.5685], ["Si", 0.4996, 0.3329, 0.5686], ["Si", 0.6665, 0.6658, 0.5689], ["Si", 0.8335, 0.0, 0.569], ["Si", 0.6666, 0.1666, 0.5687], ["Si", 0.8337, 0.5002, 0.5688], ["Si", 0.9985, 0.8323, 0.5686], ["Si", 0.9994, 0.3319, 0.5694], ["C", 0.1667, 0.5, 0.5544], ["C", 0.3333, 0.8333, 0.5544], ["C", 0.1667, 1.0, 0.5544], ["C", 0.3333, 0.3333, 0.5544], ["C", 0.5, 0.6667, 0.5544], ["C", 0.5, 0.1667, 0.5544], ["C", 0.6667, 0.5, 0.5544], ["C", 0.8333, 0.8333, 0.5544], ["C", 0.6667, 1.0, 0.5544], ["C", 0.8333, 0.3333, 0.5544], ["C", 0.0, 0.6667, 0.5544], ["C", 0.0, 0.1667, 0.5544], ["Si", 0.1667, 0.5, 0.5111], ["Si", 0.3333, 0.8333, 0.5111], ["Si", 0.1667, 1.0, 0.5111], ["Si", 0.3333, 0.3333, 0.5111], ["Si", 0.5, 0.6667, 0.5111], ["Si", 0.5, 0.1667, 0.5111], ["Si", 0.6667, 0.5, 0.5111], ["Si", 0.8333, 0.8333, 0.5111], ["Si", 0.6667, 1.0, 0.5111], ["Si", 0.8333, 0.3333, 0.5111], ["Si", 0.0, 0.6667, 0.5111], ["Si", 0.0, 0.1667, 0.5111], ["C", 0.1667, 0.6667, 0.4967], ["C", 0.3333, 0.0, 0.4967], ["C", 0.1667, 0.1667, 0.4967], ["C", 0.3333, 0.5, 0.4967], ["C", 0.5, 0.8333, 0.4967], ["C", 0.5, 0.3333, 0.4967], ["C", 0.6667, 0.6667, 0.4967], ["C", 0.8333, 0.0, 0.4967], ["C", 0.6667, 0.1667, 0.4967], ["C", 0.8333, 0.5, 0.4967], ["C", 0.0, 0.8333, 0.4967], ["C", 0.0, 0.3333, 0.4967], ["Si", 0.1667, 0.6667, 0.4536], ["Si", 0.3333, 0.0, 0.4536], ["Si", 0.1667, 0.1667, 0.4536], ["Si", 0.3333, 0.5, 0.4536], ["Si", 0.5, 0.8333, 0.4536], ["Si", 0.5, 0.3333, 0.4536], ["Si", 0.6667, 0.6667, 0.4536], ["Si", 0.8333, 0.0, 0.4536], ["Si", 0.6667, 0.1667, 0.4536], ["Si", 0.8333, 0.5, 0.4536], ["Si", 0.0, 0.8333, 0.4536], ["Si", 0.0, 0.3333, 0.4536], ["C", 1.0, 0.5, 0.4393], ["C", 0.1667, 0.8333, 0.4393], ["C", 0.0, 0.0, 0.4393], ["C", 0.1667, 0.3333, 0.4393], ["C", 0.3333, 0.6667, 0.4393], ["C", 0.3333, 0.1667, 0.4393], ["C", 0.5, 0.5, 0.4393], ["C", 0.6667, 0.8333, 0.4393], ["C", 0.5, 1.0, 0.4393], ["C", 0.6667, 0.3333, 0.4393], ["C", 0.8333, 0.6667, 0.4393], ["C", 0.8333, 0.1667, 0.4393], ["Si", 1.0, 0.5, 0.3961], ["Si", 0.1667, 0.8333, 0.3961], ["Si", 0.0, 0.0, 0.3961], ["Si", 0.1667, 0.3333, 0.3961], ["Si", 0.3333, 0.6667, 0.3961], ["Si", 0.3333, 0.1667, 0.3961], ["Si", 0.5, 0.5, 0.3961], ["Si", 0.6667, 0.8333, 0.3961], ["Si", 0.5, 1.0, 0.3961], ["Si", 0.6667, 0.3333, 0.3961], ["Si", 0.8333, 0.6667, 0.3961], ["Si", 0.8333, 0.1667, 0.3961], ["C", 0.1667, 0.6667, 0.3817], ["C", 0.3333, 0.0, 0.3817], ["C", 0.1667, 0.1667, 0.3817], ["C", 0.3333, 0.5, 0.3817], ["C", 0.5, 0.8333, 0.3817], ["C", 0.5, 0.3333, 0.3817], ["C", 0.6667, 0.6667, 0.3817], ["C", 0.8333, 0.0, 0.3817], ["C", 0.6667, 0.1667, 0.3817], ["C", 0.8333, 0.5, 0.3817], ["C", 0.0, 0.8333, 0.3817], ["C", 0.0, 0.3333, 0.3817], ["H", 0.1667, 0.6667, 0.3572], ["H", 0.3333, 0.0, 0.3572], ["H", 0.1667, 0.1667, 0.3572], ["H", 0.3333, 0.5, 0.3572], ["H", 0.5, 0.8333, 0.3572], ["H", 0.5, 0.3333, 0.3572], ["H", 0.6667, 0.6667, 0.3572], ["H", 0.8333, 0.0, 0.3572], ["H", 0.6667, 0.1667, 0.3572], ["H", 0.8333, 0.5, 0.3572], ["H", 0.0, 0.8333, 0.3572], ["H", 0.0, 0.3333, 0.3572], ["Si", 0.0046, 0.5096, 0.9996], ["Si", 0.1697, 0.8445, 0.9981], ["Si", 0.0023, 0.0105, 0.9998], ["Si", 0.1712, 0.3418, 0.9998], ["Si", 0.3369, 0.6761, 0.9994], ["Si", 0.3373, 0.1764, 0.9981], ["Si", 0.5001, 0.5086, 0.0008], ["Si", 0.6701, 0.8413, 0.0003], ["Si", 0.5034, 0.0101, 0.0003], ["Si", 0.6668, 0.3433, 0.9991], ["Si", 0.8385, 0.6766, 0.0011], ["Si", 0.835, 0.1755, 0.0004], ["C", 0.169, 0.676, 0.0136], ["C", 0.3364, 0.0082, 0.0134], ["C", 0.1705, 0.1744, 0.0139], ["C", 0.3351, 0.5086, 0.0147], ["C", 0.5034, 0.8424, 0.014], ["C", 0.5013, 0.341, 0.0141], ["C", 0.6701, 0.6741, 0.0144], ["C", 0.8356, 0.0084, 0.0143], ["C", 0.6684, 0.1761, 0.014], ["C", 0.8361, 0.507, 0.0138], ["C", 0.0036, 0.8428, 0.0139], ["C", 0.0025, 0.341, 0.0138], ["Si", 0.167, 0.6683, 0.0571], ["Si", 0.3336, 0.0012, 0.057], ["Si", 0.1676, 0.168, 0.0572], ["Si", 0.3335, 0.5013, 0.0576], ["Si", 0.5002, 0.8349, 0.0574], ["Si", 0.5, 0.3342, 0.0573], ["Si", 0.6672, 0.6679, 0.0576], ["Si", 0.8339, 0.0015, 0.0575], ["Si", 0.6666, 0.1682, 0.0575], ["Si", 0.8337, 0.5009, 0.0574], ["Si", 0.001, 0.835, 0.0573], ["Si", 0.0005, 0.3347, 0.0573], ["C", 0.1667, 0.5, 0.0718], ["C", 0.3333, 0.8333, 0.0718], ["C", 0.1667, 1.0, 0.0718], ["C", 0.3333, 0.3333, 0.0718], ["C", 0.5, 0.6667, 0.0718], ["C", 0.5, 0.1667, 0.0718], ["C", 0.6667, 0.5, 0.0718], ["C", 0.8333, 0.8333, 0.0718], ["C", 0.6667, 1.0, 0.0718], ["C", 0.8333, 0.3333, 0.0718], ["C", 0.0, 0.6667, 0.0718], ["C", 0.0, 0.1667, 0.0718], ["Si", 0.1667, 0.5, 0.1151], ["Si", 0.3333, 0.8333, 0.1151], ["Si", 0.1667, 1.0, 0.1151], ["Si", 0.3333, 0.3333, 0.1151], ["Si", 0.5, 0.6667, 0.1151], ["Si", 0.5, 0.1667, 0.1151], ["Si", 0.6667, 0.5, 0.1151], ["Si", 0.8333, 0.8333, 0.1151], ["Si", 0.6667, 1.0, 0.1151], ["Si", 0.8333, 0.3333, 0.1151], ["Si", 0.0, 0.6667, 0.1151], ["Si", 0.0, 0.1667, 0.1151], ["C", 0.1667, 0.6667, 0.1295], ["C", 0.3333, 0.0, 0.1295], ["C", 0.1667, 0.1667, 0.1295], ["C", 0.3333, 0.5, 0.1295], ["C", 0.5, 0.8333, 0.1295], ["C", 0.5, 0.3333, 0.1295], ["C", 0.6667, 0.6667, 0.1295], ["C", 0.8333, 0.0, 0.1295], ["C", 0.6667, 0.1667, 0.1295], ["C", 0.8333, 0.5, 0.1295], ["C", 0.0, 0.8333, 0.1295], ["C", 0.0, 0.3333, 0.1295], ["Si", 0.1667, 0.6667, 0.1726], ["Si", 0.3333, 0.0, 0.1726], ["Si", 0.1667, 0.1667, 0.1726], ["Si", 0.3333, 0.5, 0.1726], ["Si", 0.5, 0.8333, 0.1726], ["Si", 0.5, 0.3333, 0.1726], ["Si", 0.6667, 0.6667, 0.1726], ["Si", 0.8333, 0.0, 0.1726], ["Si", 0.6667, 0.1667, 0.1726], ["Si", 0.8333, 0.5, 0.1726], ["Si", 0.0, 0.8333, 0.1726], ["Si", 0.0, 0.3333, 0.1726], ["C", 1.0, 0.5, 0.1869], ["C", 0.1667, 0.8333, 0.1869], ["C", 0.0, 0.0, 0.1869], ["C", 0.1667, 0.3333, 0.1869], ["C", 0.3333, 0.6667, 0.1869], ["C", 0.3333, 0.1667, 0.1869], ["C", 0.5, 0.5, 0.1869], ["C", 0.6667, 0.8333, 0.1869], ["C", 0.5, 1.0, 0.1869], ["C", 0.6667, 0.3333, 0.1869], ["C", 0.8333, 0.6667, 0.1869], ["C", 0.8333, 0.1667, 0.1869], ["Si", 1.0, 0.5, 0.2301], ["Si", 0.1667, 0.8333, 0.2301], ["Si", 0.0, 0.0, 0.2301], ["Si", 0.1667, 0.3333, 0.2301], ["Si", 0.3333, 0.6667, 0.2301], ["Si", 0.3333, 0.1667, 0.2301], ["Si", 0.5, 0.5, 0.2301], ["Si", 0.6667, 0.8333, 0.2301], ["Si", 0.5, 1.0, 0.2301], ["Si", 0.6667, 0.3333, 0.2301], ["Si", 0.8333, 0.6667, 0.2301], ["Si", 0.8333, 0.1667, 0.2301], ["C", 0.1667, 0.6667, 0.2446], ["C", 0.3333, 0.0, 0.2446], ["C", 0.1667, 0.1667, 0.2446], ["C", 0.3333, 0.5, 0.2446], ["C", 0.5, 0.8333, 0.2446], ["C", 0.5, 0.3333, 0.2446], ["C", 0.6667, 0.6667, 0.2446], ["C", 0.8333, 0.0, 0.2446], ["C", 0.6667, 0.1667, 0.2446], ["C", 0.8333, 0.5, 0.2446], ["C", 0.0, 0.8333, 0.2446], ["C", 0.0, 0.3333, 0.2446], ["H", 0.1667, 0.6667, 0.269], ["H", 0.3333, 0.0, 0.269], ["H", 0.1667, 0.1667, 0.269], ["H", 0.3333, 0.5, 0.269], ["H", 0.5, 0.8333, 0.269], ["H", 0.5, 0.3333, 0.269], ["H", 0.6667, 0.6667, 0.269], ["H", 0.8333, 0.0, 0.269], ["H", 0.6667, 0.1667, 0.269], ["H", 0.8333, 0.5, 0.269], ["H", 0.0, 0.8333, 0.269], ["H", 0.0, 0.3333, 0.269], ["Hf", 0.5022, 0.3085, 0.6927], ["O", 0.718, 0.3592, 0.8426], ["O", 0.5126, 0.0199, 0.9607], ["N", 0.0356, 0.8762, 0.9007], ["N", 0.2457, 0.682, 0.7805], ["N", 0.3436, 0.1763, 0.9589], ["N", 0.8275, 0.662, 0.6681], ["Hf", 0.3815, 0.8636, 0.8097], ["Hf", 0.8537, 0.4436, 0.6969], ["Hf", 0.5332, 0.2174, 0.8158], ["Hf", 0.854, 0.8579, 0.8786], ["N", 0.1771, 0.1834, 0.8922], ["O", 0.0913, 0.9024, 0.7796], ["N", 0.2764, 0.4866, 0.8902], ["N", 0.1731, 0.3386, 0.6665], ["N", 0.6813, 0.1763, 0.9063], ["O", 0.5903, 0.7785, 0.7209], ["O", 0.5177, 0.8868, 0.9057], ["O", 0.5773, 0.4914, 0.7221], ["Hf", 0.748, 0.8861, 0.7581], ["O", 0.177, 0.3527, 0.9627], ["O", 0.0285, 0.9791, 0.8395], ["O", 0.9945, 0.9806, 0.6637], ["N", 0.9342, 0.5653, 0.7927], ["Hf", 0.4209, 0.3998, 0.7581], ["O", 0.4278, 0.0527, 0.7832], ["O", 0.3337, 0.0263, 0.9056], ["Hf", 0.5013, 0.1936, 0.9294], ["O", 0.6559, 0.8225, 0.6639], ["N", 0.1692, 0.8558, 0.9585], ["O", 0.8511, 0.6959, 0.8495], ["O", 0.8328, 0.8096, 0.7217], ["O", 0.5424, 0.037, 0.8375], ["O", 0.1508, 0.8262, 0.6619], ["O", 0.3182, 0.4943, 0.7284], ["O", 0.6612, 0.2818, 0.7192], ["O", 0.0048, 0.3517, 0.9135], ["Hf", 0.3431, 0.8415, 0.9342], ["Hf", 0.0443, 0.149, 0.8154], ["Hf", 0.6591, 0.6622, 0.6935], ["O", 0.5457, 0.5232, 0.8477], ["O", 0.0593, 0.0991, 0.7263], ["Hf", 0.9828, 0.217, 0.7451], ["O", 0.4931, 0.9817, 0.6632], ["Hf", 0.6554, 0.9815, 0.6928], ["O", 0.2135, 0.233, 0.7775], ["O", 0.8277, 0.0164, 0.8998], ["O", 0.5287, 0.3754, 0.9023], ["N", 0.9941, 0.4006, 0.7239], ["Hf", 0.2087, 0.9939, 0.8661], ["Hf", 0.2313, 0.659, 0.8663], ["O", 0.5332, 0.3567, 0.7872], ["Hf", 0.8889, 0.3753, 0.8154], ["Hf", 0.5823, 0.7054, 0.8187], ["O", 0.8221, 0.1775, 0.9625], ["Hf", 0.7157, 0.5114, 0.8701], ["O", 0.357, 0.1673, 0.6639], ["O", 0.2103, 0.3327, 0.8365], ["N", 0.832, 0.5193, 0.9085], ["O", 0.3206, 0.6759, 0.6652], ["Hf", 0.0544, 0.5826, 0.7537], ["O", 0.5074, 0.5193, 0.9634], ["N", 0.48, 0.9495, 0.7225], ["Hf", 0.0678, 0.2911, 0.8779], ["O", 0.0059, 0.5114, 0.9612], ["Hf", 0.6057, 0.1192, 0.7507], ["N", 0.6653, 0.3527, 0.9591], ["Hf", 0.1586, 0.0572, 0.9329], ["O", 0.6755, 0.8519, 0.963], ["N", 0.9012, 0.1903, 0.8434], ["O", 0.9459, 0.6266, 0.721], ["O", 0.7985, 0.1415, 0.665], ["O", 0.7187, 0.2327, 0.7897], ["Hf", 0.9544, 0.7544, 0.8075], ["N", 0.5668, 0.8557, 0.782], ["O", 0.7056, 0.6805, 0.9006], ["O", 0.675, 0.343, 0.6636], ["O", 0.5116, 0.4875, 0.6649], ["N", 0.3376, 0.6836, 0.9605], ["Hf", 0.6982, 0.0572, 0.8655], ["N", 0.4322, 0.5637, 0.7843], ["Hf", 0.012, 0.7087, 0.9283], ["Hf", 0.4063, 0.7068, 0.7487], ["O", 0.0049, 0.0206, 0.9624], ["O", 0.041, 0.3568, 0.7864], ["O", 0.3805, 0.2173, 0.7306], ["O", 0.0053, 0.4959, 0.664], ["O", 0.2305, 0.6835, 0.7203], ["Hf", 0.9925, 0.8394, 0.6926], ["N", 0.1739, 0.6794, 0.9099], ["N", 0.771, 0.0785, 0.7336], ["O", 0.1866, 0.921, 0.7165], ["O", 0.9115, 0.0599, 0.7808], ["N", 0.3889, 0.6928, 0.8348], ["Hf", 0.69, 0.0007, 0.9339], ["O", 0.7008, 0.872, 0.8496], ["N", 0.218, 0.8318, 0.8424], ["O", 0.0766, 0.4901, 0.8445], ["Hf", 0.1929, 0.0604, 0.7495], ["Hf", 0.2029, 0.5071, 0.9336], ["Hf", 0.8309, 0.3493, 0.9317], ["O", 0.843, 0.6771, 0.9624], ["Hf", 0.3658, 0.3656, 0.8726], ["O", 0.3737, 0.188, 0.8468], ["Hf", 0.2479, 0.5154, 0.8066], ["Hf", 0.1851, 0.4858, 0.6928], ["O", 0.773, 0.7576, 0.7921], ["Hf", 0.6654, 0.5428, 0.9372], ["Hf", 0.3117, 0.8567, 0.6929]]}, "structure_after_r2scan": {"lattice_angstrom": [[9.228, 5.328, 0.0], [-9.228, 5.328, 0.0], [0.0, 0.0, 43.762]], "sites_fractional": [["Si", 0.0016, 0.4962, 0.6266], ["Si", 0.1625, 0.8325, 0.6245], ["Si", 0.0016, 0.0014, 0.6259], ["Si", 0.168, 0.3272, 0.6273], ["Si", 0.3312, 0.6637, 0.6264], ["Si", 0.3347, 0.1648, 0.6262], ["Si", 0.5008, 0.4963, 0.6267], ["Si", 0.6657, 0.8308, 0.6269], ["Si", 0.496, 0.996, 0.6255], ["Si", 0.6697, 0.3357, 0.6251], ["Si", 0.8358, 0.6698, 0.6283], ["Si", 0.831, 0.1656, 0.6271], ["C", 0.1658, 0.6651, 0.6122], ["C", 0.332, 0.9974, 0.6115], ["C", 0.1686, 0.1638, 0.6114], ["C", 0.3348, 0.4993, 0.6126], ["C", 0.4993, 0.8306, 0.6124], ["C", 0.5011, 0.3321, 0.6117], ["C", 0.6666, 0.6656, 0.6129], ["C", 0.8316, 0.9992, 0.613], ["C", 0.6643, 0.1648, 0.6123], ["C", 0.8369, 0.5021, 0.6127], ["C", 0.9984, 0.8334, 0.6112], ["C", 0.999, 0.3293, 0.6124], ["Si", 0.1662, 0.6659, 0.5688], ["Si", 0.333, 0.9997, 0.5685], ["Si", 0.1671, 0.1661, 0.5687], ["Si", 0.3339, 0.5001, 0.5692], ["Si", 0.4999, 0.8323, 0.5688], ["Si", 0.4999, 0.3332, 0.5686], ["Si", 0.6667, 0.6666, 0.5692], ["Si", 0.833, 0.9999, 0.5692], ["Si", 0.6662, 0.1663, 0.5688], ["Si", 0.8343, 0.501, 0.5691], ["Si", 0.9994, 0.8331, 0.5686], ["Si", 0.9994, 0.3321, 0.5692], ["C", 0.1667, 0.5, 0.5544], ["C", 0.3333, 0.8333, 0.5544], ["C", 0.1667, 1.0, 0.5544], ["C", 0.3333, 0.3333, 0.5544], ["C", 0.5, 0.6667, 0.5544], ["C", 0.5, 0.1667, 0.5544], ["C", 0.6667, 0.5, 0.5544], ["C", 0.8333, 0.8333, 0.5544], ["C", 0.6667, 1.0, 0.5544], ["C", 0.8333, 0.3333, 0.5544], ["C", 0.0, 0.6667, 0.5544], ["C", 0.0, 0.1667, 0.5544], ["Si", 0.1667, 0.5, 0.5111], ["Si", 0.3333, 0.8333, 0.5111], ["Si", 0.1667, 1.0, 0.5111], ["Si", 0.3333, 0.3333, 0.5111], ["Si", 0.5, 0.6667, 0.5111], ["Si", 0.5, 0.1667, 0.5111], ["Si", 0.6667, 0.5, 0.5111], ["Si", 0.8333, 0.8333, 0.5111], ["Si", 0.6667, 1.0, 0.5111], ["Si", 0.8333, 0.3333, 0.5111], ["Si", 0.0, 0.6667, 0.5111], ["Si", 0.0, 0.1667, 0.5111], ["C", 0.1667, 0.6667, 0.4967], ["C", 0.3333, 0.0, 0.4967], ["C", 0.1667, 0.1667, 0.4967], ["C", 0.3333, 0.5, 0.4967], ["C", 0.5, 0.8333, 0.4967], ["C", 0.5, 0.3333, 0.4967], ["C", 0.6667, 0.6667, 0.4967], ["C", 0.8333, 0.0, 0.4967], ["C", 0.6667, 0.1667, 0.4967], ["C", 0.8333, 0.5, 0.4967], ["C", 0.0, 0.8333, 0.4967], ["C", 0.0, 0.3333, 0.4967], ["Si", 0.1667, 0.6667, 0.4536], ["Si", 0.3333, 0.0, 0.4536], ["Si", 0.1667, 0.1667, 0.4536], ["Si", 0.3333, 0.5, 0.4536], ["Si", 0.5, 0.8333, 0.4536], ["Si", 0.5, 0.3333, 0.4536], ["Si", 0.6667, 0.6667, 0.4536], ["Si", 0.8333, 0.0, 0.4536], ["Si", 0.6667, 0.1667, 0.4536], ["Si", 0.8333, 0.5, 0.4536], ["Si", 0.0, 0.8333, 0.4536], ["Si", 0.0, 0.3333, 0.4536], ["C", 1.0, 0.5, 0.4393], ["C", 0.1667, 0.8333, 0.4393], ["C", 0.0, 0.0, 0.4393], ["C", 0.1667, 0.3333, 0.4393], ["C", 0.3333, 0.6667, 0.4393], ["C", 0.3333, 0.1667, 0.4393], ["C", 0.5, 0.5, 0.4393], ["C", 0.6667, 0.8333, 0.4393], ["C", 0.5, 1.0, 0.4393], ["C", 0.6667, 0.3333, 0.4393], ["C", 0.8333, 0.6667, 0.4393], ["C", 0.8333, 0.1667, 0.4393], ["Si", 1.0, 0.5, 0.3961], ["Si", 0.1667, 0.8333, 0.3961], ["Si", 0.0, 0.0, 0.3961], ["Si", 0.1667, 0.3333, 0.3961], ["Si", 0.3333, 0.6667, 0.3961], ["Si", 0.3333, 0.1667, 0.3961], ["Si", 0.5, 0.5, 0.3961], ["Si", 0.6667, 0.8333, 0.3961], ["Si", 0.5, 1.0, 0.3961], ["Si", 0.6667, 0.3333, 0.3961], ["Si", 0.8333, 0.6667, 0.3961], ["Si", 0.8333, 0.1667, 0.3961], ["C", 0.1667, 0.6667, 0.3817], ["C", 0.3333, 0.0, 0.3817], ["C", 0.1667, 0.1667, 0.3817], ["C", 0.3333, 0.5, 0.3817], ["C", 0.5, 0.8333, 0.3817], ["C", 0.5, 0.3333, 0.3817], ["C", 0.6667, 0.6667, 0.3817], ["C", 0.8333, 0.0, 0.3817], ["C", 0.6667, 0.1667, 0.3817], ["C", 0.8333, 0.5, 0.3817], ["C", 0.0, 0.8333, 0.3817], ["C", 0.0, 0.3333, 0.3817], ["H", 0.1667, 0.6667, 0.3572], ["H", 0.3333, 0.0, 0.3572], ["H", 0.1667, 0.1667, 0.3572], ["H", 0.3333, 0.5, 0.3572], ["H", 0.5, 0.8333, 0.3572], ["H", 0.5, 0.3333, 0.3572], ["H", 0.6667, 0.6667, 0.3572], ["H", 0.8333, 0.0, 0.3572], ["H", 0.6667, 0.1667, 0.3572], ["H", 0.8333, 0.5, 0.3572], ["H", 0.0, 0.8333, 0.3572], ["H", 0.0, 0.3333, 0.3572], ["Si", 0.0017, 0.5014, 0.9995], ["Si", 0.1669, 0.8363, 0.9981], ["Si", 0.9987, 0.003, 0.0003], ["Si", 0.1678, 0.3333, 0.0004], ["Si", 0.3332, 0.6666, 0.9992], ["Si", 0.3337, 0.1681, 0.9985], ["Si", 0.4974, 0.5013, 0.0009], ["Si", 0.6669, 0.8341, 0.0006], ["Si", 0.5, 0.0018, 0.0003], ["Si", 0.6636, 0.3355, 0.9989], ["Si", 0.8352, 0.6693, 0.0008], ["Si", 0.8321, 0.1681, 0.0007], ["C", 0.1663, 0.6685, 0.0135], ["C", 0.3336, 0.0011, 0.0137], ["C", 0.1673, 0.1673, 0.0143], ["C", 0.3325, 0.5011, 0.0148], ["C", 0.4999, 0.8347, 0.014], ["C", 0.4987, 0.3346, 0.0141], ["C", 0.6675, 0.6678, 0.0144], ["C", 0.8327, 0.0021, 0.0146], ["C", 0.6656, 0.1691, 0.0139], ["C", 0.8338, 0.5006, 0.0136], ["C", 0.0005, 0.8359, 0.0138], ["C", 0.9999, 0.3343, 0.0139], ["Si", 0.1665, 0.6671, 0.057], ["Si", 0.3332, 0.9999, 0.057], ["Si", 0.1672, 0.1668, 0.0573], ["Si", 0.3331, 0.5001, 0.0576], ["Si", 0.4995, 0.8335, 0.0573], ["Si", 0.4994, 0.333, 0.0572], ["Si", 0.6669, 0.6669, 0.0576], ["Si", 0.8333, 0.0005, 0.0576], ["Si", 0.666, 0.1671, 0.0574], ["Si", 0.8334, 0.4998, 0.0572], ["Si", 0.0004, 0.8337, 0.0573], ["Si", 0.0, 0.3335, 0.0574], ["C", 0.1667, 0.5, 0.0718], ["C", 0.3333, 0.8333, 0.0718], ["C", 0.1667, 1.0, 0.0718], ["C", 0.3333, 0.3333, 0.0718], ["C", 0.5, 0.6667, 0.0718], ["C", 0.5, 0.1667, 0.0718], ["C", 0.6667, 0.5, 0.0718], ["C", 0.8333, 0.8333, 0.0718], ["C", 0.6667, 1.0, 0.0718], ["C", 0.8333, 0.3333, 0.0718], ["C", 0.0, 0.6667, 0.0718], ["C", 0.0, 0.1667, 0.0718], ["Si", 0.1667, 0.5, 0.1151], ["Si", 0.3333, 0.8333, 0.1151], ["Si", 0.1667, 1.0, 0.1151], ["Si", 0.3333, 0.3333, 0.1151], ["Si", 0.5, 0.6667, 0.1151], ["Si", 0.5, 0.1667, 0.1151], ["Si", 0.6667, 0.5, 0.1151], ["Si", 0.8333, 0.8333, 0.1151], ["Si", 0.6667, 1.0, 0.1151], ["Si", 0.8333, 0.3333, 0.1151], ["Si", 0.0, 0.6667, 0.1151], ["Si", 0.0, 0.1667, 0.1151], ["C", 0.1667, 0.6667, 0.1295], ["C", 0.3333, 0.0, 0.1295], ["C", 0.1667, 0.1667, 0.1295], ["C", 0.3333, 0.5, 0.1295], ["C", 0.5, 0.8333, 0.1295], ["C", 0.5, 0.3333, 0.1295], ["C", 0.6667, 0.6667, 0.1295], ["C", 0.8333, 0.0, 0.1295], ["C", 0.6667, 0.1667, 0.1295], ["C", 0.8333, 0.5, 0.1295], ["C", 0.0, 0.8333, 0.1295], ["C", 0.0, 0.3333, 0.1295], ["Si", 0.1667, 0.6667, 0.1726], ["Si", 0.3333, 0.0, 0.1726], ["Si", 0.1667, 0.1667, 0.1726], ["Si", 0.3333, 0.5, 0.1726], ["Si", 0.5, 0.8333, 0.1726], ["Si", 0.5, 0.3333, 0.1726], ["Si", 0.6667, 0.6667, 0.1726], ["Si", 0.8333, 0.0, 0.1726], ["Si", 0.6667, 0.1667, 0.1726], ["Si", 0.8333, 0.5, 0.1726], ["Si", 0.0, 0.8333, 0.1726], ["Si", 0.0, 0.3333, 0.1726], ["C", 1.0, 0.5, 0.1869], ["C", 0.1667, 0.8333, 0.1869], ["C", 0.0, 0.0, 0.1869], ["C", 0.1667, 0.3333, 0.1869], ["C", 0.3333, 0.6667, 0.1869], ["C", 0.3333, 0.1667, 0.1869], ["C", 0.5, 0.5, 0.1869], ["C", 0.6667, 0.8333, 0.1869], ["C", 0.5, 1.0, 0.1869], ["C", 0.6667, 0.3333, 0.1869], ["C", 0.8333, 0.6667, 0.1869], ["C", 0.8333, 0.1667, 0.1869], ["Si", 1.0, 0.5, 0.2301], ["Si", 0.1667, 0.8333, 0.2301], ["Si", 0.0, 0.0, 0.2301], ["Si", 0.1667, 0.3333, 0.2301], ["Si", 0.3333, 0.6667, 0.2301], ["Si", 0.3333, 0.1667, 0.2301], ["Si", 0.5, 0.5, 0.2301], ["Si", 0.6667, 0.8333, 0.2301], ["Si", 0.5, 1.0, 0.2301], ["Si", 0.6667, 0.3333, 0.2301], ["Si", 0.8333, 0.6667, 0.2301], ["Si", 0.8333, 0.1667, 0.2301], ["C", 0.1667, 0.6667, 0.2446], ["C", 0.3333, 0.0, 0.2446], ["C", 0.1667, 0.1667, 0.2446], ["C", 0.3333, 0.5, 0.2446], ["C", 0.5, 0.8333, 0.2446], ["C", 0.5, 0.3333, 0.2446], ["C", 0.6667, 0.6667, 0.2446], ["C", 0.8333, 0.0, 0.2446], ["C", 0.6667, 0.1667, 0.2446], ["C", 0.8333, 0.5, 0.2446], ["C", 0.0, 0.8333, 0.2446], ["C", 0.0, 0.3333, 0.2446], ["H", 0.1667, 0.6667, 0.269], ["H", 0.3333, 0.0, 0.269], ["H", 0.1667, 0.1667, 0.269], ["H", 0.3333, 0.5, 0.269], ["H", 0.5, 0.8333, 0.269], ["H", 0.5, 0.3333, 0.269], ["H", 0.6667, 0.6667, 0.269], ["H", 0.8333, 0.0, 0.269], ["H", 0.6667, 0.1667, 0.269], ["H", 0.8333, 0.5, 0.269], ["H", 0.0, 0.8333, 0.269], ["H", 0.0, 0.3333, 0.269], ["Hf", 0.5099, 0.2816, 0.6928], ["O", 0.6975, 0.3347, 0.8417], ["O", 0.5054, 0.0045, 0.9609], ["N", 0.0257, 0.8562, 0.9021], ["N", 0.2345, 0.6552, 0.7802], ["N", 0.3369, 0.1615, 0.9592], ["N", 0.8419, 0.6885, 0.6673], ["Hf", 0.3532, 0.8301, 0.8107], ["Hf", 0.8466, 0.3647, 0.6961], ["Hf", 0.5171, 0.1922, 0.8149], ["Hf", 0.8439, 0.8385, 0.8788], ["N", 0.1709, 0.1612, 0.8928], ["O", 0.0951, 0.9316, 0.7888], ["N", 0.2623, 0.4632, 0.8888], ["N", 0.1779, 0.3245, 0.6648], ["N", 0.6714, 0.1585, 0.9075], ["O", 0.5908, 0.7329, 0.7265], ["O", 0.5192, 0.8701, 0.9062], ["O", 0.5818, 0.4624, 0.7204], ["Hf", 0.7532, 0.8522, 0.7583], ["O", 0.1714, 0.3372, 0.9631], ["O", 0.0142, 0.9562, 0.8448], ["O", 0.0023, 0.0013, 0.663], ["N", 0.931, 0.5454, 0.7945], ["Hf", 0.4257, 0.3899, 0.7548], ["O", 0.4005, 0.019, 0.7818], ["O", 0.3294, 0.0069, 0.9059], ["Hf", 0.4942, 0.1785, 0.9299], ["O", 0.6583, 0.8289, 0.6661], ["N", 0.166, 0.8412, 0.9584], ["O", 0.8422, 0.6708, 0.85], ["O", 0.8422, 0.7847, 0.7237], ["O", 0.5115, 0.006, 0.8382], ["O", 0.1569, 0.8374, 0.6625], ["O", 0.3225, 0.4789, 0.7272], ["O", 0.6417, 0.1977, 0.712], ["O", 0.997, 0.3316, 0.9121], ["Hf", 0.3421, 0.8249, 0.9338], ["Hf", 0.0751, 0.1, 0.8099], ["Hf", 0.6662, 0.6481, 0.6937], ["O", 0.5341, 0.5016, 0.8472], ["O", 0.0653, 0.0521, 0.7261], ["Hf", 0.9937, 0.1807, 0.7442], ["O", 0.4853, 0.9782, 0.6637], ["Hf", 0.6556, 0.993, 0.6922], ["O", 0.2055, 0.2185, 0.7724], ["O", 0.8282, 0.0043, 0.8996], ["O", 0.5163, 0.3545, 0.9016], ["N", 0.0046, 0.352, 0.7214], ["Hf", 0.1967, 0.9663, 0.8682], ["Hf", 0.2151, 0.6176, 0.8669], ["O", 0.508, 0.328, 0.7879], ["Hf", 0.8714, 0.3398, 0.8161], ["Hf", 0.5748, 0.6787, 0.8196], ["O", 0.8196, 0.1669, 0.9627], ["Hf", 0.7024, 0.4863, 0.8702], ["O", 0.3567, 0.1651, 0.6634], ["O", 0.1867, 0.2943, 0.835], ["N", 0.8253, 0.5034, 0.9082], ["O", 0.3177, 0.6658, 0.6649], ["Hf", 0.0335, 0.5259, 0.7543], ["O", 0.5038, 0.5088, 0.9635], ["N", 0.4691, 0.9003, 0.7226], ["Hf", 0.0382, 0.2531, 0.8753], ["O", 0.0017, 0.4967, 0.9608], ["Hf", 0.5959, 0.0395, 0.7578], ["N", 0.6596, 0.3393, 0.9588], ["Hf", 0.1503, 0.0395, 0.934], ["O", 0.6713, 0.8411, 0.9634], ["N", 0.8617, 0.1703, 0.8458], ["O", 0.8892, 0.5212, 0.7246], ["O", 0.8075, 0.1608, 0.6653], ["O", 0.6973, 0.2044, 0.7897], ["Hf", 0.9671, 0.7316, 0.8123], ["N", 0.5645, 0.8538, 0.7808], ["O", 0.6936, 0.6587, 0.9002], ["O", 0.6818, 0.3457, 0.6631], ["O", 0.5172, 0.4894, 0.6645], ["N", 0.3296, 0.6652, 0.9602], ["Hf", 0.6701, 0.0262, 0.8663], ["N", 0.4275, 0.545, 0.7842], ["Hf", 0.0075, 0.6903, 0.9287], ["Hf", 0.3994, 0.6893, 0.7473], ["O", 0.9984, 0.0088, 0.9629], ["O", 0.0275, 0.3496, 0.7828], ["O", 0.384, 0.1977, 0.7305], ["O", 0.0069, 0.4856, 0.6646], ["O", 0.2095, 0.6501, 0.7206], ["Hf", 0.0039, 0.8647, 0.6919], ["N", 0.172, 0.6651, 0.9095], ["N", 0.7748, 0.0422, 0.7338], ["O", 0.1754, 0.8807, 0.72], ["O", 0.9103, 0.0446, 0.7833], ["N", 0.3732, 0.6678, 0.8343], ["Hf", 0.6926, 0.9903, 0.9342], ["O", 0.683, 0.8455, 0.8509], ["N", 0.1795, 0.796, 0.8397], ["O", 0.0615, 0.4531, 0.8446], ["Hf", 0.2168, 0.0324, 0.7507], ["Hf", 0.1936, 0.4855, 0.9335], ["Hf", 0.8257, 0.3339, 0.9311], ["O", 0.836, 0.6635, 0.9622], ["Hf", 0.3463, 0.3376, 0.8721], ["O", 0.3443, 0.1544, 0.8438], ["Hf", 0.2385, 0.4893, 0.805], ["Hf", 0.1879, 0.4661, 0.6917], ["O", 0.7686, 0.7394, 0.795], ["Hf", 0.6586, 0.5288, 0.9372], ["Hf", 0.3005, 0.824, 0.6927]]}, "definitions": "The barrier for holes is the channel's valence edge less the insulator's, and that for electrons is the insulator's conduction edge less the channel's. By our own rule, the glass's valence edge passes over one filled level for every 20 anions, which in oxides usually puts it 0.2 to 0.7 eV under the highest, and with nitrogen can put it further. Its conduction edge passes over up to as many empty levels that are spread over fewer than ten atoms.", "run_times": ["r²SCAN and HSE06 on the channel's crystal (8 atoms): 8 s on 16 vCPUs (Intel Xeon).", "melt, quench and vibrations of the glass with PET-MAD, 6 runs (104 atoms): 945 to 2,884 s each on 4 vCPUs (AMD EPYC, Intel Xeon).", "r²SCAN relaxation of the glass in the DFT code, 6 runs (104 atoms): 218 to 362 s each on 16 vCPUs (AMD EPYC, Intel Xeon).", "levels of the glass in the DFT code, once with HSE06 and twice with dielectric-dependent PBE0, 6 runs (104 atoms): 527 to 971 s each on 16 vCPUs (AMD EPYC, Intel Xeon).", "melt and quench of the insulator on the channel with PET-MAD, 10 runs (277 atoms): 657 to 1,620 s each on 16 vCPUs (AMD EPYC, Intel Xeon).", "r²SCAN relaxation of the stack in the DFT code, 10 runs (373 atoms): 252 to 827 s each on 16 vCPUs (AMD EPYC, Intel Xeon)."]}